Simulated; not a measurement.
{"defect": "interstitial O", "stack": "monoclinic HfO₂(001) between Ti₃AlC(001) electrodes", "series": ["Interstitial O, in a stack of monoclinic HfO₂(001) between Ti₃AlC(001) electrodes, by its depth", "Interstitials in the middle of the oxide, in a stack of monoclinic HfO₂(001) between Ti₃AlC(001) electrodes, by the element", "Interstitial O in the middle of the oxide, for monoclinic HfO₂ between electrodes, by the electrode"], "model": "The clean cell has 276 atoms and an area of 132 Å², with sides of 11.5 and 11.6 Å. It repeats the electrode and the oxide with no vacuum, so it's a shorted capacitor with two interfaces, whose outer planes of metal are 18.8 Å apart. The electrode is 5 atomic planes of cubic antiperovskite Ti₃AlC(001), ending in its planes of Ti and Al, as a stand-in for TiAlC. It's strained by −1.7% and −3.0% in the plane, to fit the oxide, which has r²SCAN's lattice. The oxide has its exact formula, with no further oxygen for the electrode. From interface 1 to 2, its planes of 10 cations have 10, 20, 20, 20, 20, 20 and 10 O atoms before, between and after them. The learned potential PET-MAD annealed its faces from 2200 K, with springs that kept the electrode whole and the layers from mixing. r²SCAN took the lowest of 2 such stacks, tried 14 local disturbances on it (none of the last round lowered it by over 0.06 eV), and relaxed its atoms and period. It is one model, and a real interface has many structures.", "method": "Plane-wave PAW DFT, with waves that fade out about a cutoff of 510 eV and end at 561, a shifted 2×2×1 k-mesh and 0.2 eV of Gaussian smearing, extrapolated to none. The meta-GGA r²SCAN and the screened hybrid HSE06 each relaxed all the atoms, and the meta-GGA LAK is a single point on r²SCAN's structures. Each functional's last run had a search for lower electronic states, and a free spin unless a note says otherwise. A hybrid gives the oxide the widest gap of these, and is the least suited to the metal. The learned potential PET-MAD relaxed 28 starts at this site. r²SCAN relaxed 2 of the resulting forms, and then the lowest with its ions moved as for a higher and a lower charge. HSE06 began from r²SCAN's lowest, from any near rival of another charge, and with those moves if a level lay near the Fermi level. Before r²SCAN's lowest form was chosen, another learned potential relaxed 64 distortions of the best so far, which gave no new form to try. The lattice is the clean stack's. Every formation energy includes r²SCAN's step to a 4×4×1 mesh, which is +0.00 eV. The oxide's band edges are its bulk's in the same functional, lined up by the potential at its inner atoms. The cell is neutral, so any charge on the defect comes from the electrodes, whose Fermi level sets it. Every value is for this cell's 7.5 × 10¹³ defects per cm², with no correction to a lone defect. Inside the oxide that density favours smaller charges, lowers a positive defect's levels and raises a negative one's. No value has vibrations or temperature.", "known_errors": "Against 10 measured barriers for electrons, in stacks with stoichiometric interfaces, HSE06 was 1.34 eV off on average (42% of their size), mostly too low. That failed our check, as it did no better between like cases than predicting no change. Against 8 measured barriers for electrons, in stacks with oxidised interfaces, HSE06 was 0.80 eV off on average (25% of their size), mostly too low. That failed our check, as it did no better between like cases than predicting no change. A defect's shift of the barrier had the measured sign in 9 of 9 cases in HSE06, as a median over sites, though 7 of those medians were under 0.1 eV. No formation energy or size of a shift was checked. Where this model's barriers differ from a real gate's, a defect inside the oxide can take another charge there, and its energy differs by about its charge times that. In r²SCAN, doubling the cell's area (at one k-point) lowered the formation energies of charged defects inside the oxide by 0.07 to 0.21 eV in HfO₂ (four cases, averaging 3.5% of their mean size) and by 0.4 to 0.5 eV in SiO₂ (three, 23%). It moved two in amorphous Al₂O₃ by −0.1 and +0.7 eV, the second of which had rebuilt the small cell's glass, and two at an interface by up to 0.06 eV. A harder search, from other random starts, agreed within 0.02 eV in 22 of 23 sampled cases, and lowered one O vacancy in a glass by 1.4 eV (23%). Both used only PET-MAD. Further starts from another learned potential lowered 5 of 50 cases by over 0.1 eV, by a median of 0.4 eV (19%) and up to 4.8, and the method says whether this case had those. No search annealed, so a lower form can still be missed, above all in a glass.", "notes": ["By a continuum model that is good to about a factor of two, with a charge of −2 its periodic copies raise the formation energy by roughly 0.2 eV, against a lone defect's between the same electrodes.", "With a free spin HSE06 makes a false magnet of this electrode (0.12 μB on its average atom), so its values here have no spin.", "In LAK and r²SCAN the spins of far atoms differ from the clean stack's, which adds noise to that energy.", "Only places within 3 to 4 Å of one void were tried."], "conventions": "A formation energy exchanges atoms with O₂ molecules. Edges and peaks count from the Fermi level, and the near atoms' places from the defect, with z rising through the oxide from interface 1 to 2. The barrier runs from the Fermi level to the oxide's conduction edge, and HSE06's is for its own relaxed stack. The bands' shift fades towards a far electrode because the two are shorted. A peak is one in the density of Kohn–Sham states on the oxide's atoms near the defect, between −5 and +2.8 eV, and isn't a charge transition level. An orbital of both spins that lay wholly on those atoms would count as two states. The defect's charge state counts from the clean site, and is inferred from the count of electrons, the spin and the electrode's gain of Bader electrons, where those agree. Other charge states are given if they were found within 0.7 eV in r²SCAN, or 0.35 in HSE06. The electrode's gain is a tenth to four fifths of the charge, since the oxide's polarisation offsets part of it, and its outer layer can take part.", "formation_energy_eV": {"HSE06": -4.71, "LAK": -4.72, "r²SCAN": -4.9}, "inferred_charge_state": {"HSE06": "−2", "LAK": "−2", "r²SCAN": "−2"}, "electron_barrier_of_the_clean_interface_eV": {"HSE06": 0.84, "LAK": 0.69, "r²SCAN": 0.57}, "agreement_of_the_functionals": {"formation_energy": "the same sign in all, with a spread of 0.19 eV, or 4% of its mean size"}, "relaxed_structure": {"HSE06": {"bonds_angstrom": {"O277": {"Hf175": 2.03, "Hf170": 2.03, "Hf144": 2.2}}, "new_bonds_between_host_atoms_angstrom": {"Hf111–O135": 1.98, "Hf115–O165": 2.25, "Hf141–O165": 2.03}, "broken_bonds_angstrom": {"O135–Hf141": 3.28, "O165–Hf170": 3.75, "O165–Hf175": 3.23}, "largest_move_of_a_host_atom_angstrom": {"within 5 Å": 2.36, "beyond": 0.62}, "near_atoms_angstrom": {"O277": [0.0, 0.0, 0.0], "Hf175": [0.34, -1.87, 0.69], "Hf170": [-1.06, 1.7, 0.31], "Hf144": [0.81, 0.23, -2.03], "O154": [1.84, -1.51, -0.89], "O150": [-0.09, 2.01, -1.59], "O165": [-0.76, -1.04, -2.23], "O195": [-0.03, -0.91, 2.57], "O179": [0.67, 2.46, 1.08], "O159": [2.57, 1.08, -0.7], "O180": [-1.69, -2.17, 1.06], "O186": [-2.33, 0.68, 1.72], "O156": [-2.73, 0.81, -0.91], "O184": [2.23, -1.64, 1.72], "Hf168": [3.47, -0.62, 0.29], "O160": [0.26, -3.54, -0.65], "O188": [2.96, 0.82, 1.99]}}, "r²SCAN": {"bonds_angstrom": {"O277": {"Hf175": 2.03, "Hf170": 2.03, "Hf144": 2.2}}, "new_bonds_between_host_atoms_angstrom": {"Hf111–O135": 1.98, "Hf115–O165": 2.26, "Hf141–O165": 2.03}, "broken_bonds_angstrom": {"O135–Hf141": 3.28, "O165–Hf170": 3.74, "O165–Hf175": 3.21}, "largest_move_of_a_host_atom_angstrom": {"within 5 Å": 2.32, "beyond": 0.64}}}, "electrons": {"HSE06": {"oxide_edges_nearest_the_defect_in_the_clean_stack_eV": {"valence": -4.84, "conduction": 0.84}, "those_edges_as_the_layer_of_defects_shifts_them_eV": {"valence": -4.59, "conduction": 1.09}, "peaks_that_it_adds_in_that_gap": [{"eV": -4.13, "state": "filled", "states_on_the_near_atoms": 0.7, "mostly_on": ["O165"]}], "bader_electrons_gained_by_the_electrode": -0.48, "bader_charges": {"O277": -1.35, "Hf175": 2.77, "Hf170": 2.77, "Hf144": 2.77}, "their_changes_from_the_clean_stack": {"Hf175": 0.0, "Hf170": 0.0, "Hf144": 0.0}, "shift_of_the_oxide's_bands_eV_by_distance_from_that_interface": {"4 Å": 0.21, "7 Å": 0.27, "10 Å": 0.19, "13 Å": 0.12, "15 Å": 0.04}}, "LAK": {"oxide_edges_nearest_the_defect_in_the_clean_stack_eV": {"valence": -4.11, "conduction": 0.7}, "those_edges_as_the_layer_of_defects_shifts_them_eV": {"valence": -3.85, "conduction": 0.96}, "peaks_that_it_adds_in_that_gap": [{"eV": -3.36, "state": "filled", "states_on_the_near_atoms": 0.7, "mostly_on": ["O165"]}], "bader_electrons_gained_by_the_electrode": -0.49, "bader_charges": {"O277": -1.35, "Hf175": 2.78, "Hf170": 2.78, "Hf144": 2.78}, "their_changes_from_the_clean_stack": {"Hf175": 0.0, "Hf170": 0.0, "Hf144": 0.0}, "spin_on_the_near_atoms_muB": 0.0, "shift_of_the_oxide's_bands_eV_by_distance_from_that_interface": {"4 Å": 0.23, "7 Å": 0.27, "10 Å": 0.2, "13 Å": 0.13, "15 Å": 0.07}}, "r²SCAN": {"oxide_edges_nearest_the_defect_in_the_clean_stack_eV": {"valence": -4.01, "conduction": 0.57}, "those_edges_as_the_layer_of_defects_shifts_them_eV": {"valence": -3.77, "conduction": 0.82}, "peaks_that_it_adds_in_that_gap": [{"eV": -3.3, "state": "filled", "states_on_the_near_atoms": 0.7, "mostly_on": ["O165"]}], "bader_electrons_gained_by_the_electrode": -0.46, "bader_charges": {"O277": -1.32, "Hf175": 2.73, "Hf170": 2.73, "Hf144": 2.73}, "their_changes_from_the_clean_stack": {"Hf175": 0.0, "Hf170": 0.0, "Hf144": 0.0}, "spin_on_the_near_atoms_muB": 0.0, "shift_of_the_oxide's_bands_eV_by_distance_from_that_interface": {"4 Å": 0.23, "7 Å": 0.26, "10 Å": 0.19, "13 Å": 0.12, "15 Å": 0.06}}}, "run_times": ["search of the defect's forms with the learned potential PET-MAD (277 atoms): 355 s on 16 vCPUs (AMD EPYC).", "relaxation with r²SCAN (276 atoms): 187 s on 16 vCPUs (AMD EPYC).", "single point with r²SCAN, 3 runs (276 to 277 atoms): 1,717 to 3,830 s each on 32 vCPUs (AMD EPYC).", "relaxation with r²SCAN, 5 runs (276 to 277 atoms): 1,048 to 2,572 s each on 32 vCPUs (AMD EPYC, Intel Xeon).", "relaxations with a learned potential, and not DFT (277 atoms): 13 s on one shared H100.", "single point with r²SCAN (276 atoms): 109 s on one H200.", "single point with r²SCAN (277 atoms): 80 s on one H100.", "relaxation with r²SCAN (276 atoms): 43 s on one H100.", "single point with HSE06, 3 runs (276 atoms): 100 to 821 s each on one H200.", "relaxation with HSE06 (276 atoms): 51 s on one H200.", "relaxation with HSE06, 2 runs (276 to 277 atoms): 37 to 44 s each on one H100.", "single point with HSE06 (277 atoms): 101 s on one H100.", "single point with LAK (276 atoms): 1,757 s on 32 vCPUs (AMD EPYC).", "single point with LAK (277 atoms): 101 s on one H100."]}